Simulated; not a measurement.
{"material": "amorphous Si₃₆As₂₄Te₄₀", "family": "selector and phase-change alloys", "design": {"base": "Te", "second": "As", "second_percent": 24, "third": "Si", "third_percent": 36, "fourth": null, "fourth_percent": 0}, "nominal_atomic_percent": {"As": 24.0, "Si": 36.0, "Te": 40.0}, "method": "One cell of this glass, which learned potentials quenched from the melt and DFT then relaxed. One cell's values scatter about the glass's. The melts were cooled under a load, which was chosen to bring six trial glasses near their measured densities. So fast a quench leaves more disorder than a real glass has, and the composition may really crystallise or unmix. VASP then calculated the cells in r²SCAN+rVV10 at one k-point, without spin. A cell counts as relaxed if no force is over 0.15 eV/Å. A learned potential proposes how the ions follow a strain or a field, and directions in which it slides are pinned. That can leave one cell's modulus a fifth too high. The moduli are Voigt's averages, an upper bound. Neighbours are counted within 0.4 Å of the sum of their covalent radii but not across four-membered rings, and their means are over the atoms. The mean bond length averages each kind of bond's median. The formation energy is from the elements' crystals and molecules, whose runs had their own cutoff and k-meshes, with no correction. The electrons' responses are plain r²SCAN's. The spectrum is of independent electrons on a finer mesh, with the empty bands raised by HSE06's shift. Tauc's line is fitted where α is 100,000 to 400,000 per cm. The index is at 1550 nm, from that spectrum alone. The index leaves out the defects' absorption, below the Tauc gap or under 0.25 eV in r²SCAN. A nearly gapless cell's index can be a fifth from the others'.", "check_against_measurements": {"summary": "Against measurements on chalcogenide films and glasses, this method's mean error, and its root-mean-square error in a change, were: density 3% low and 4% (32 cases, and 1 with no value); Young's modulus 14% low and 20% (32 cases); index 7% high and 11% (18 cases); dielectric constant κ 4% high and 24% (8 cases, and 2 with no value); Tauc gap 22% low and 29% (27 cases). Over amorphous materials of all sorts, they were 1% high and 2% for 50 bond lengths, and 1% high and 13% for 53 coordination numbers. Between like materials the Tauc gap did no better than predicting no change. There were too few cases to judge dielectric constant κ. No formation energy or thermal conductivity was compared.", "properties": {"density": {"bar": "met", "least_change_taken_as_resolved": "10%"}, "Young's modulus": {"bar": "missed, with an error in a change of 20%, against a bar of 13% and 44% for predicting no change", "least_change_taken_as_resolved": "22%"}, "refractive index": {"bar": "missed, with an error in a change of 11%, against a bar of 3.5% and 22% for predicting no change", "least_change_taken_as_resolved": "13%"}, "mean bond length": {"bar": "missed, with an error in a change of 2.7% among films, against a bar of 2% and 22% for predicting no change", "least_change_taken_as_resolved": "4%"}, "mean coordination number": {"bar": "missed, with an error in a change of 13% (15% among films), against a bar of 10% and 69% for predicting no change", "least_change_taken_as_resolved": "17%"}}, "failed": {"Tauc gap, between like materials": "an error in a change of 29%, against a bar of 9% and 24% for predicting no change"}}, "atoms_in_the_cell": {"As": 24, "Si": 36, "Te": 40}, "density_g_per_cm3": 4.274, "youngs_modulus_gpa": 25.467, "mean_coordination": 2.96, "mean_bond_length_angstrom": 2.486, "formation_energy_ev_per_atom": 0.034, "bulk_modulus_gpa": 17.604, "shear_modulus_gpa": 10.115, "failures": [], "structure_from_the_learned_potential": {"cubic_cell_side_angstrom": 14.459, "positions_angstrom": {"As": [[1.751, 7.353, 6.593], [10.842, 2.339, 12.347], [11.278, 2.392, 3.027], [1.635, 12.757, 3.214], [5.02, 9.46, 14.033], [10.388, 6.164, 1.833], [8.481, 11.906, 7.976], [11.572, 10.657, 5.896], [11.36, 6.991, 7.391], [5.779, 13.268, 12.884], [6.709, 7.083, 1.863], [6.117, 3.729, 7.417], [13.494, 7.723, 4.267], [2.9, 6.745, 13.38], [9.046, 1.981, 4.107], [5.228, 11.812, 10.929], [6.284, 7.481, 8.62], [1.704, 11.192, 12.228], [8.203, 5.686, 5.385], [13.701, 3.755, 5.747], [12.318, 3.621, 13.935], [11.375, 5.688, 12.873], [11.152, 0.29, 0.822], [3.366, 8.318, 10.647]], "Si": [[3.878, 10.207, 12.079], [4.93, 5.844, 7.503], [11.854, 0.034, 9.481], [1.497, 7.911, 0.476], [13.618, 0.994, 8.208], [1.58, 13.198, 6.559], [9.661, 3.771, 5.572], [3.473, 6.305, 3.404], [11.724, 4.193, 4.583], [0.532, 9.781, 13.8], [0.221, 5.958, 5.37], [9.645, 9.485, 5.102], [7.813, 3.425, 2.696], [13.524, 6.662, 12.935], [6.227, 11.537, 0.054], [10.313, 3.03, 7.702], [10.712, 3.836, 1.234], [6.543, 8.451, 12.5], [12.747, 8.615, 6.375], [4.992, 5.359, 1.94], [7.113, 3.598, 9.599], [8.321, 5.673, 2.969], [1.175, 0.829, 9.557], [11.528, 6.397, 3.925], [4.391, 2.149, 7.937], [12.397, 0.685, 11.67], [5.476, 7.133, 10.856], [9.784, 0.916, 8.626], [14.27, 13.205, 0.25], [12.685, 3.116, 7.777], [1.994, 12.811, 13.902], [9.995, 7.206, 5.493], [10.588, 10.811, 8.041], [3.247, 0.202, 5.81], [8.947, 11.716, 2.037], [11.396, 4.232, 11.033]], "Te": [[5.397, 3.179, 3.2], [4.414, 9.319, 8.412], [13.891, 6.58, 0.962], [8.603, 0.133, 14.326], [3.557, 0.051, 3.358], [9.673, 9.381, 2.605], [8.428, 3.09, 0.259], [7.5, 10.511, 6.006], [3.047, 11.536, 1.331], [7.407, 10.335, 10.953], [3.543, 4.487, 0.095], [10.906, 13.104, 2.836], [12.026, 11.971, 9.74], [1.585, 4.719, 3.624], [9.427, 4.827, 9.326], [1.086, 5.444, 11.982], [9.391, 13.964, 6.588], [1.8, 12.879, 9.046], [8.12, 7.184, 14.005], [6.469, 12.073, 2.511], [13.773, 14.206, 6.007], [2.658, 8.54, 2.639], [12.1, 13.115, 13.235], [7.753, 1.197, 10.201], [10.239, 8.562, 9.159], [0.377, 1.177, 11.969], [14.157, 0.728, 1.63], [0.142, 8.841, 8.069], [13.686, 10.921, 1.24], [5.351, 14.414, 7.188], [1.981, 11.072, 5.303], [2.557, 5.581, 8.339], [5.002, 7.124, 5.269], [3.6, 0.186, 13.361], [3.216, 2.326, 10.159], [8.801, 11.524, 13.965], [5.812, 4.635, 11.515], [2.495, 2.507, 6.382], [13.399, 4.678, 9.62], [13.277, 8.982, 12.09]]}}, "structure_relaxed_by_dft": {"cubic_cell_side_angstrom": 14.541, "positions_angstrom": {"As": [[1.765, 7.384, 6.601], [10.929, 2.391, 12.545], [11.422, 2.45, 3.076], [1.621, 12.716, 3.177], [5.246, 9.462, 14.0], [10.343, 6.193, 1.902], [8.529, 12.022, 7.946], [11.602, 10.714, 5.853], [11.403, 7.088, 7.45], [5.795, 13.316, 12.766], [6.665, 6.736, 1.709], [6.136, 3.777, 7.599], [13.501, 7.762, 4.286], [3.0, 6.521, 13.549], [9.219, 1.964, 4.149], [4.997, 11.945, 10.861], [6.306, 7.579, 8.598], [1.793, 11.21, 12.347], [8.21, 5.688, 5.466], [13.763, 3.848, 5.881], [12.415, 3.654, 14.135], [11.489, 5.728, 13.066], [11.21, 0.191, 0.802], [3.418, 8.272, 10.799]], "Si": [[3.954, 10.213, 12.147], [4.919, 5.876, 7.599], [11.843, 0.094, 9.573], [1.625, 7.836, 0.485], [13.581, 1.112, 8.286], [1.472, 13.365, 6.591], [9.7, 3.81, 5.644], [3.46, 6.149, 3.494], [11.785, 4.222, 4.672], [0.69, 9.72, 13.867], [0.158, 6.031, 5.413], [9.664, 9.508, 5.081], [7.907, 3.362, 2.754], [13.681, 6.623, 13.014], [6.299, 11.583, 14.406], [10.311, 3.144, 7.824], [10.745, 3.896, 1.315], [6.841, 8.71, 12.341], [12.775, 8.679, 6.378], [5.033, 5.17, 2.124], [7.116, 3.734, 9.774], [8.228, 5.645, 2.988], [1.058, 0.911, 9.608], [11.531, 6.424, 3.967], [4.393, 2.187, 8.036], [12.42, 0.705, 11.777], [5.628, 7.283, 10.89], [9.776, 1.026, 8.735], [14.452, 13.207, 0.269], [12.684, 3.263, 7.892], [2.122, 12.803, 14.045], [9.992, 7.222, 5.568], [10.639, 10.915, 8.011], [3.189, 0.232, 5.847], [8.982, 11.697, 1.949], [11.422, 4.288, 11.203]], "Te": [[5.527, 2.99, 3.36], [4.323, 9.313, 8.502], [13.961, 6.711, 0.969], [8.729, 14.423, 14.241], [3.438, 0.062, 3.383], [9.531, 9.326, 2.582], [8.547, 3.062, 0.314], [7.569, 10.702, 5.919], [3.125, 11.451, 1.392], [7.328, 10.726, 10.822], [3.504, 4.283, 0.3], [10.988, 13.039, 2.767], [12.041, 12.108, 9.749], [1.405, 4.734, 3.602], [9.451, 4.919, 9.478], [1.131, 5.274, 12.169], [9.387, 14.189, 6.656], [1.671, 13.047, 9.081], [8.994, 8.049, 13.227], [6.499, 12.191, 2.325], [13.757, 14.441, 6.064], [2.801, 8.434, 2.652], [12.237, 13.174, 13.334], [7.749, 1.313, 10.335], [10.397, 8.712, 9.243], [0.338, 1.14, 12.044], [14.164, 0.634, 1.661], [0.131, 8.928, 8.035], [13.803, 10.868, 1.138], [5.295, 14.499, 7.246], [1.822, 11.183, 5.369], [2.517, 5.612, 8.382], [4.99, 7.049, 5.348], [3.714, 0.144, 13.579], [3.116, 2.366, 10.22], [8.896, 11.498, 13.927], [5.888, 4.824, 11.702], [2.586, 2.611, 6.364], [13.393, 4.796, 9.754], [13.646, 8.917, 12.039]]}}, "run_times": ["melt and quench on a learned NEP in LAMMPS, and an anneal on PET-MAD-S 1.6, 6 runs (100 atoms): 1,244 to 1,282 s each on 4 vCPUs (AMD EPYC).", "r²SCAN+rVV10 relaxation in VASP, 6 runs (100 atoms): 440 to 1,298 s each on 16 vCPUs (AMD EPYC, Intel Xeon).", "r²SCAN response to a field in VASP, 4 runs (100 atoms): 1,443 to 2,511 s each on 16 vCPUs (AMD EPYC, Intel Xeon).", "r²SCAN+rVV10 force constants in VASP, 4 runs (100 atoms): 415 to 623 s each on 16 vCPUs (AMD EPYC).", "r²SCAN+rVV10 elastic constants in VASP, 6 runs (100 atoms): 629 to 1,139 s each on 16 vCPUs (AMD EPYC, Intel Xeon).", "HSE06 levels in VASP, 4 runs (100 atoms): 134 to 195 s each on 16 vCPUs (AMD EPYC).", "r²SCAN optical spectrum in VASP, 4 runs (100 atoms): 421 to 672 s each on 16 vCPUs (AMD EPYC, Intel Xeon)."]}